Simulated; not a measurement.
{"formula": "Pb6S5", "space_group": "C2/m", "property": "plasma frequency and Fermi velocity", "method": {"name": "r²SCAN+rVV10", "program": "The DFT code and BoltzTraP2 26.3.1", "known_error": "In our tests on 28 metals, its plasma frequencies missed the measured ones by 13% in the median and were mostly too high, most of all in the magnets Fe and FeSn, at 1.7 and 2.6 times the measured."}, "notes": ["BoltzTraP2 interpolated the bands from 1550 irreducible k-points. The sums over the Fermi surface are at 300 K, without spin–orbit coupling. The plasma frequency is Drude's, unscreened. All electrons are taken to have one mean free path λ, which isn't calculated. Correlations that make electrons heavier are left out."], "caution": "Some of these results are doubtful; see the notes after them.", "structure": {"cell": {"a": 7.131, "b": 12.358, "c": 7.203, "beta": 109.28}, "sites": [["Pb", "4i", 0.2595, 0, 0.748], ["Pb", "8j", 0.2384, 0.3404, 0.7402], ["S", "2a", 0, 0, 0], ["S", "4g", 0, 0.3262, 0], ["S", "4h", 0, 0.1658, 0.5]], "relaxed_in": "r²SCAN+rVV10", "starting_structure": "a calculated one from the Alexandria database"}, "values": {"plasma_frequency_eV": 0.95, "rms_fermi_velocity_1e5_m_per_s": 4.41, "resistivity_times_mean_free_path_1e-16_ohm_m2": 261, "lowest_plasma_frequency_eV": 0.79, "highest_plasma_frequency_eV": 1.1, "resistivity_times_mean_free_path_along_best_axis_1e-16_ohm_m2": 215, "resistivity_times_mean_free_path_along_worst_axis_1e-16_ohm_m2": 317}, "ground_state": {"method": "r²SCAN+rVV10", "program": "dft", "energy_above_hull_meV_per_atom": 100, "magnetic_order": "none"}, "notes_on_the_results": {"notes": ["The plasma frequency is 1.10 eV at 4° from a, 0.93 at 4° from the normal to the ab plane and 0.79 along b, with a root mean square of 0.95.", "The resistivity times λ is 215 × 10⁻¹⁶ Ω m² at 3° from the normal to the bc plane, 272 at 3° from c and 317 along b, with a harmonic mean of 261.", "In this method it has few carriers, whose number rests on a slight overlap of the bands, so these figures are only rough.", "The remaining notes are on the crystal's structure and ground state.", "Spin–orbit coupling takes the ground state's density of states at the Fermi level from 0.05 to 0.11 per eV per atom."]}, "run_times": {"this_property": ["r²SCAN+rVV10 single point with band energies, 7 runs (11 atoms, 180 k-points): from 10 s (bands at 320 k-points) to 42 s (bands at 1,550 k-points) on 16 vCPUs, summing to 2.4 min.", "BoltzTraP2, band interpolation and Boltzmann transport, 4 runs (11 atoms, 3 bands): from 2 s (88 irreducible k-points) to 10 s (1,550 irreducible k-points) on 4 vCPUs (Intel Xeon), summing to 17 s.", "Together these used 39 vCPU-minutes."]}}